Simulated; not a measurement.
{"formula": "ZrTiPt", "space_group": "Amm2", "property": "electric field gradients and quadrupole couplings", "method": {"name": "r²SCAN", "program": "dft", "known_error": "These runs use the DFT code's usual PAW data, as the ground state did."}, "notes": ["The gradients are for atoms at rest. Vzz is the tensor's principal value of largest size. A coupling is the size of eQVzz/h, for the isotope's tabulated quadrupole moment Q (Stone, IAEA, INDC(NDS)-0833, 2021). A site's number counts its element's sites in the structure's order.", "Spin–orbit coupling is left out, which can move the gradients at and beside Pt. In our tests it moved some heavy elements' by next to nothing, and Bi's in Bi₂Se₃ by over half.", "The gradients are those of the magnetic state, whose order, uneven filling of the orbitals or slight distortion can give a site a gradient or an asymmetry that the structure's symmetry forbids. Where it makes a site's atoms differ, the largest is given. An NQR line leaves out the hyperfine field of that order, which would split it."], "caution": "Some of these results are doubtful; see the notes after them.", "structure": {"cell": {"a": 8.66, "b": 5.443, "c": 9.191}, "sites": [["Zr", "4c", 0.2001, 0, 0], ["Zr", "4c", 0.3129, 0, 0.3339], ["Ti", "2a", 0, 0, 0.4876], ["Ti", "2b", 0.5, 0, 0.8052], ["Ti", "4d", 0, 0.2451, 0.2493], ["Pt", "4c", 0.2402, 0, 0.6625], ["Pt", "4e", 0.5, 0.2449, 0.0524]], "relaxed_in": "r²SCAN", "starting_structure": "a calculated one from the Alexandria database"}, "values": {"sites": {"Zr1": {"Vzz_1e21_V_per_m2": -2.92, "asymmetry": 0.31, "isotope": "91Zr", "quadrupole_coupling_size_MHz": 12.4, "highest_NQR_line_MHz": 3.66}, "Zr2": {"Vzz_1e21_V_per_m2": 3.94, "asymmetry": 0.94, "isotope": "91Zr", "quadrupole_coupling_size_MHz": 16.8, "highest_NQR_line_MHz": 4.48}, "Ti1": {"Vzz_1e21_V_per_m2": -4.84, "asymmetry": 0.33, "isotope": "49Ti", "quadrupole_coupling_size_MHz": 28.9, "highest_NQR_line_MHz": 6.13}, "Ti2": {"Vzz_1e21_V_per_m2": -2.98, "asymmetry": 0.2, "isotope": "49Ti", "quadrupole_coupling_size_MHz": 17.8, "highest_NQR_line_MHz": 3.8}, "Ti3": {"Vzz_1e21_V_per_m2": -3.7, "asymmetry": 0.51, "isotope": "49Ti", "quadrupole_coupling_size_MHz": 22.1, "highest_NQR_line_MHz": 4.61}, "Pt1": {"Vzz_1e21_V_per_m2": -6.86, "asymmetry": 0.71, "Vzz_axis": "at 75° to its shortest bond (to Ti)"}, "Pt2": {"Vzz_1e21_V_per_m2": -8.17, "asymmetry": 0.57, "Vzz_axis": "along b (towards a neighbouring Pt)"}}}, "ground_state": {"method": "r²SCAN", "program": "dft", "energy_above_hull_meV_per_atom": 112, "magnetic_order": "antiferromagnetic", "kind_of_order_is_decided_in_this_method": false}, "notes_on_the_results": {"notes": ["By Löwdin's projections in the DFT code, Pt1's d orbitals hold 8.86 electrons, and dxy + dx²−y² − (dxz + dyz)/2 − dz² is −0.02, with z along the axis of Vzz; Pt2's d orbitals hold 8.89 electrons, and dxy + dx²−y² − (dxz + dyz)/2 − dz² is +0.05, with z along the axis of Vzz. These counts move charge from anions to cations, so they compare only between sites with like neighbours, and to about 0.03 electron. A positive imbalance makes Vzz more positive, but uneven p orbitals, which aren't counted, often outweigh it.", "The gradient at Pt1 and Pt2 is what is left of large parts that cancel.", "At Zr1, Zr2, Ti1, Ti2 and Ti3, a coarser mesh of k-points may change the gradient by up to a quarter, or by 0.04 × 10²¹ V/m² where it is small.", "We haven't compared a gradient at Pt1 and Pt2 with measurement, so the known error doesn't cover it.", "Where the asymmetry is near 1, Vzz's sign and axis say little.", "The remaining notes are on the crystal's structure and ground state.", "The magnetic order is undecided, since the lowest states are too close to rank with confidence. DFT often gives a metal weak moments that the real one lacks, so this one's may not be real."]}, "run_times": {"this_property": ["r²SCAN single point with electric field gradients (24 atoms, 576 k-points, spin-polarised): 11 min on 16 vCPUs (Intel Xeon).", "r²SCAN single point with electric field gradients on a coarser k-mesh as a check (24 atoms, 243 k-points, spin-polarised): 8.4 min on 16 vCPUs (Intel Xeon).", "r²SCAN single point (24 atoms, 243 k-points, spin-polarised): 6.4 min on 16 vCPUs (Intel Xeon).", "Together these used 6.9 vCPU-hours."]}}